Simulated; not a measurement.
{"formula": "La5Sc4", "space_group": "I4/mmm", "property": "orbital make-up of the electronic states", "method": {"name": "r²SCAN, with Löwdin's projections of the states", "program": "our DFT code", "known_error": "In our tests on 61 crystals, our DFT code and VASP agreed within 0.05 eV on a centre and 1 point on a share nine times in ten, but another choice of orbitals often changes a share by 10 to 60% of itself, and typically moves a centre by 0.1 eV, or by 0.3 for an early metal's d and 0.7 for a metal's p."}, "notes": ["Our DFT code projects the states on free atoms' orbitals, made orthogonal by Löwdin's method, and our own script averages over energy, so counts and shares are approximate.", "A shell's centre is the mean energy of the middle 80% of its filled states, over all its element's atoms, and its marks are the means around their 10% and 90% points. Its count includes its share of the bonds, so a formally empty shell has one too.", "Energies are from the Fermi level, and states are counted down to −12 eV, or −17 for La 5d and Sc 3d. A shell may have gaps between its marks, so its centre is a mean and needn't be a level. Weight in a distant band can pull a mark far out, and the centre too.", "Densities of states are of both spins, and are converged to about 5%, except beside narrow peaks and in dips. Those at the Fermi level are averaged over about 0.1 eV, so beside a steep edge they take in its tail.", "The rest of the states lies in shells that aren't named, such as most elements' outer s, or in no orbital, as between the atoms. Most metals' empty p shells aren't projected on, so their neighbours' counts and shares take in part of that weight.", "The d shells of La and Sc are wide enough to take in part of the neighbours' states, so their weight in the filled states and at the Fermi level can be too high.", "The f shell of La is empty in the free atom, so its count is mixed in from other states, and its weight in the filled states and at the Fermi level depends much on the projection.", "The remaining notes are on the crystal's structure and ground state.", "r²SCAN can give a metal moments that are too large, or that the real one lacks, and can choose the wrong order."], "values": {"filled_shells": {"La 5d": {"electrons_per_atom": 2.5, "centre_eV": -0.96, "lower_mark_eV": -2.1, "upper_mark_eV": -0.2}, "La 4f": {"electrons_per_atom": 0.1, "centre_eV": -0.55, "lower_mark_eV": -1.5, "upper_mark_eV": -0.1}, "Sc 3d": {"electrons_per_atom": 1.6, "centre_eV": -0.76, "lower_mark_eV": -1.7, "upper_mark_eV": -0.2}}, "states_at_the_fermi_level_per_eV_per_atom": 1.36, "mean_states_per_eV_per_atom_in_ranges_from_the_fermi_level": {"−1.5 to 0 eV": 1.42, "−0.3 to 0 eV": 1.29, "0 to 0.3 eV": 1.3, "0 to 1.5 eV": 1.78}, "shares_at_the_fermi_level_percent": {"La 5d": 49, "Sc 3d": 35, "La 4f": 6, "the rest": 10}, "states_at_the_fermi_level_per_eV_per_atom_of_its_element": {"La 5d": 1.2, "La 4f": 0.16, "Sc 3d": 1.06}}, "structure": {"cell": {"a": 10.755, "c": 4.967}, "sites": [["La", "2a", 0, 0, 0], ["La", "8h", 0.332, 0.332, 0], ["Sc", "8i", 0.3507, 0, 0]], "relaxed_in": "r²SCAN", "starting_structure": "a calculated one from the Alexandria database"}, "ground_state": {"method": "r²SCAN", "program": "our DFT code", "energy_above_hull_meV_per_atom": 84, "magnetic_order": "ferrimagnetic"}, "notes_on_the_results": {"notes": ["Within 1.5 eV of the Fermi level the density of states, per eV and atom and averaged over about 0.1 eV, is highest (2.42) at +1.45 eV. Within 1.5 eV of the Fermi level it is lowest (0.70) at the lower end of that range."]}, "run_times": {"this_property": ["Our DFT code, r²SCAN single point with density of states, 2 runs (9 atoms, 8×8×8 k-mesh, 15×15×15 k-mesh for the density of states, spin-polarised): 76 s to 4.5 min each on 16 vCPUs."]}}